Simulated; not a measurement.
{"formula": "Mg6CrVO8", "space_group": "P4/mmm", "property": "magnetic ground state among collinear orders", "method": {"name": "r²SCAN+U (U = 1 eV on Cr and 1 eV on V)", "program": "dft", "known_error": "On oxides and halides with a U in our tests, it told rightly whether a magnet has a net moment or is an antiferromagnet in 158 of 184, missed measured ordered moments by 0.3 μB on average, and gave an order to 10 of 11 that really have none. Its competing phases and elements may have used any of our builds. Put on one zero, their energies agreed within 0.13 meV per atom in nine of ten, but about one magnetic run in fifty ended in another state."}, "notes": ["The moments are spins alone, and a site's is that within a sphere whose radius is about 0.4 of its atom's shortest bond.", "A label such as O2 counts that element's sites, in the structure's order."], "caution": "Some of these results are doubtful; see the notes after them.", "values": {"magnetic_order": "antiferromagnetic", "kind_of_order_is_decided_in_this_method": true, "net_moment_μB_per_formula_unit": 0.0, "site_moments_μB": {"Cr": [3.18, -3.18], "V": [2.2, -2.2], "O2": [0.03, -0.03]}, "list_of_orders": [{"order": "the ground state's order (spins opposed in half of the Cr–V pairs at 4.23 Å, none of the Cr–Cr pairs at 4.26 Å and all of the V–V pairs at 4.26 Å)", "energy_meV_per_magnetic_atom": -45}, {"order": "Cr opposed to V (spins opposed in all of the Cr–V pairs at 4.23 Å, none of the Cr–Cr pairs at 4.26 Å and none of the V–V pairs at 4.26 Å)", "energy_meV_per_magnetic_atom": -21}, {"order": "spins opposed in half of the Cr–V pairs at 4.23 Å, none of the Cr–Cr pairs at 4.26 Å and none of the V–V pairs at 4.26 Å", "energy_meV_per_magnetic_atom": -11.5}, {"order": "parallel spins", "energy_meV_per_magnetic_atom": 0}, {"order": "spins opposed in all of the Cr–V pairs at 4.23 Å, all of the Cr–Cr pairs at 4.26 Å and all of the V–V pairs at 4.26 Å", "energy_meV_per_magnetic_atom": 63}]}, "structure": {"cell": {"a": 4.27, "c": 8.428}, "sites": [["Mg", "1a", 0, 0, 0], ["Mg", "1b", 0, 0, 0.5], ["Mg", "4i", 0, 0.5, 0.2488], ["Cr", "1c", 0.5, 0.5, 0], ["V", "1d", 0.5, 0.5, 0.5], ["O", "2e", 0, 0.5, 0.5], ["O", "2f", 0, 0.5, 0], ["O", "2g", 0, 0, 0.2503], ["O", "2h", 0.5, 0.5, 0.2474]], "relaxed_in": "r²SCAN+U (U = 1 eV on Cr and 1 eV on V)", "starting_structure": "a calculated one from the Materials Project"}, "ground_state": {"method": "r²SCAN+U", "program": "dft", "energy_above_hull_meV_per_atom": 89}, "notes_on_the_results": {"notes": ["By their coarse meshes of k-points, the list's energies can be several meV off.", "Another structure of this formula, one from the Materials Project in space group P4/mmm too but with its atoms arranged differently, lies 9 meV per atom below the crystal.", "The lowest calculated mixture of competing phases rests on the fitted energy of Cr, with which that metal's compounds are usually off by 0.1 eV for each of its atoms, and seldom by over 0.3. Alloys and other metal-rich compounds of Cr are left out in r²SCAN+U, and one of them might lower the mixture.", "Spins are opposed in half of the Cr–V pairs at 4.21 Å and in none of the Cr–Cr pairs at 4.27 Å. The pairs that O bridges at over 140° are Cr–O–V at 4.21 Å (180°), half opposed; Cr–O–Cr at 4.27 Å (180°), all parallel; and V–O–V at 4.27 Å (180°), all opposed.", "This is the lowest state found from ten collinear starts. The list's distances and energies, per Cr or V atom, are from rougher runs with fewer k-points, on the structure relaxed from parallel spins. With the two compared states relaxed and with the full k-points, this state lies 45 meV per Cr or V atom below parallel spins. The list leaves out further states, from +47 up.", "The electrons with a U may settle in several states, and this is the lowest that a search found in this cell.", "The crystal comes out as a metal with its U, which suits insulators: a U favours moments, and an order of charges or orbitals that would open a gap can be missed."]}}